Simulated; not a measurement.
{"formula": "K2CuIn3Se6", "space_group": "C2/c", "property": "the band gap in LAK, TASK, mTASK or HLE17, semilocal stand-ins for a hybrid", "method": {"name": "a meta-GGA made for gaps, starting from the crystal as relaxed in r²SCAN+rVV10", "program": "VASP 6.6.1", "settings": {"functional": "LAK"}, "run_in": "LAK", "in_general": "Each meta-GGA is self-consistent on the ground state's structure and magnetic order, without spin–orbit coupling. Against measured gaps, our mean signed errors for s–p semiconductors and for insulators over 4.5 eV were: TASK +0.1 and −0.5 eV, mTASK +0.4 and +0.5, LAK −0.2 and −2.4, HLE17 −0.3 and −1.7, and r²SCAN −0.6 and −2.5. All were low for oxides with empty d shells, and TASK averaged −0.7 in oxides and fluorides. VASP gives the levels, and our own scripts find the band edges. Any check in GPAW calls Libxc through a wrapper of our own for LAK and HLE17, and makes some of its PAW files afresh."}, "values": {"band_gap_in_LAK_in_eV": 1.34, "excess_of_the_least_direct_gap_over_the_band_gap_in_LAK_in_eV": 0}, "structure": {"cell": {"a": 11.464, "b": 11.473, "c": 21.231, "beta": 97.87}, "sites": [["K", "8f", 0.0696, 0.1747, 0.0838], ["K", "8f", 0.1538, 0.451, 0.4162], ["Cu", "8f", 0.25, 0.1869, 0.75], ["In", "4e", 0, 0.0613, 0.25], ["In", "4e", 0, 0.5647, 0.25], ["In", "8f", 0.0346, 0.1869, 0.8859], ["In", "8f", 0.2154, 0.437, 0.6138], ["Se", "8f", 0.061, 0.3217, 0.5381], ["Se", "8f", 0.1037, 0.4218, 0.1794], ["Se", "8f", 0.1247, 0.0595, 0.68], ["Se", "8f", 0.1395, 0.2042, 0.3206], ["Se", "8f", 0.1602, 0.3145, 0.82], ["Se", "8f", 0.1686, 0.0521, 0.962]], "relaxed_in": "r²SCAN+rVV10", "starting_structure": "a measured one from the Crystallography Open Database"}, "notes_on_the_results": {"notes": ["Band gap in LAK, by VASP, on the structure that r²SCAN+rVV10 gave: 1.34 eV, direct, at Γ.", "Band gap in r²SCAN+rVV10 itself, by our DFT code in the ground state: 1.11 eV, direct, at Γ."]}, "run_times": {"this_calculation": ["VASP, LAK ground state and band-edge search (48 atoms, 9 k-points): 3.7 h on 16 vCPUs (AMD EPYC)."]}}